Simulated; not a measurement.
{"formula": "C2H9N2O5PTi", "space_group": "P2_1/c", "property": "one free layer's structure and bands, and the energy to peel it off the crystal", "method": {"name": "r²SCAN+U+rVV10 (U = 1.4 eV on Ti), with HSE06 for the gap that is marked so", "program": "dft", "known_error": "Layers with moments or a Hubbard U are all but untested against measurement, and in our tests of r²SCAN+rVV10 on others its exfoliation energies lay within the wide scatter of measurements for three crystals and 35% under the one measurement for a fourth, the gaps of 11 monolayers were on average a fifth narrower than tunnelling spectra give on a substrate (which itself narrows them), and the ionisation energies of three dichalcogenides were within 0.15 eV of the usual values on a substrate, so that with the narrow gaps their affinities came out 0.4 to 0.6 eV too large, while wide-gap BN's ionisation energy was 1.5 eV too small. Those tests were all without HSE06."}, "notes": ["The layers touch through hydrogen atoms and may be held by hydrogen bonds, which hold none of the crystals in our tests.", "X lies along the layer's a, and Y along its b.", "The layer's gap and levels depend on the Hubbard U, and on the program: in our tests on three such layers, two programs' gaps differed by 0.03 to 0.5 eV.", "The layer's values leave out spin–orbit coupling.", "The shortest contact between the crystal's layers is H–O.", "The layer was relaxed with about 14 Å of vacuum between its images, keeping its symmetry, and wasn't tested for distortions or unstable vibrations. Its cell is converged to about 0.3% by its stress, with any steps made between relaxations in fixed cells.", "The space group and the ground state are the bulk crystal's, as are the sizes of the errors in the later notes, though their warnings about the method hold for the layer too.", "The remaining notes are on the crystal's structure and ground state.", "In our tests on oxides, the gap in r²SCAN with a U missed measured ones by 0.5 eV on average, and was about as often too wide as too narrow."], "caution": "Some of these results are doubtful; see the notes after them.", "structure": {"free_layer": {"layer_group_in_its_standard_setting": "p2_1/b11", "cell": {"a": 7.209, "b": 9.956, "gamma": 90.0}, "columns": ["element", "x", "y", "height_Å"], "atoms": [["N", 0.2139, 0.0244, -4.578], ["N", 0.2861, 0.5244, -4.578], ["N", 0.0933, 0.3987, -1.358], ["N", 0.4067, 0.8987, -1.358], ["N", 0.5933, 0.1013, 1.358], ["N", 0.9067, 0.6013, 1.358], ["N", 0.7139, 0.4756, 4.578], ["N", 0.7861, 0.9756, 4.578], ["H", 0.2431, 0.1028, -5.191], ["H", 0.2569, 0.6028, -5.191], ["H", 0.2218, 0.9407, -5.154], ["H", 0.2782, 0.4407, -5.154], ["H", 0.0071, 0.0472, -3.853], ["H", 0.4929, 0.5472, -3.853], ["H", 0.0049, 0.5213, -3.85], ["H", 0.4951, 0.0213, -3.85], ["H", 0.1238, 0.3021, -3.191], ["H", 0.3762, 0.8021, -3.191], ["H", 0.1694, 0.6042, -2.837], ["H", 0.3306, 0.1042, -2.837], ["H", 0.1711, 0.873, -2.53], ["H", 0.3289, 0.373, -2.53], ["H", 0.5467, 0.9075, -1.468], ["H", 0.9533, 0.4075, -1.468], ["H", 0.1346, 0.487, -0.929], ["H", 0.3654, 0.987, -0.929], ["H", 0.6346, 0.013, 0.929], ["H", 0.8654, 0.513, 0.929], ["H", 0.0467, 0.5925, 1.468], ["H", 0.4533, 0.0925, 1.468], ["H", 0.6711, 0.627, 2.53], ["H", 0.8289, 0.127, 2.53], ["H", 0.6694, 0.8958, 2.837], ["H", 0.8306, 0.3958, 2.837], ["H", 0.6238, 0.1979, 3.191], ["H", 0.8762, 0.6979, 3.191], ["H", 0.5049, 0.9787, 3.85], ["H", 0.9951, 0.4787, 3.85], ["H", 0.5071, 0.4528, 3.853], ["H", 0.9929, 0.9528, 3.853], ["H", 0.7218, 0.5593, 5.154], ["H", 0.7782, 0.0593, 5.154], ["H", 0.7431, 0.3972, 5.191], ["H", 0.7569, 0.8972, 5.191], ["Ti", 0.6371, 0.2646, -0.121], ["Ti", 0.8629, 0.7646, -0.121], ["Ti", 0.1371, 0.2354, 0.121], ["Ti", 0.3629, 0.7354, 0.121], ["C", 0.1481, 0.5174, -3.486], ["C", 0.3519, 0.0174, -3.486], ["C", 0.1807, 0.3901, -2.677], ["C", 0.3193, 0.8901, -2.677], ["C", 0.6807, 0.1099, 2.677], ["C", 0.8193, 0.6099, 2.677], ["C", 0.6481, 0.9826, 3.486], ["C", 0.8519, 0.4826, 3.486], ["P", 0.6276, 0.5494, -1.866], ["P", 0.8724, 0.0494, -1.866], ["P", 0.1276, 0.9506, 1.866], ["P", 0.3724, 0.4506, 1.866], ["O", 0.6165, 0.5699, -3.421], ["O", 0.8835, 0.0699, -3.421], ["O", 0.6474, 0.3992, -1.578], ["O", 0.8526, 0.8992, -1.578], ["O", 0.6969, 0.1224, -1.426], ["O", 0.8031, 0.6224, -1.426], ["O", 0.05, 0.1042, -1.235], ["O", 0.45, 0.6042, -1.235], ["O", 0.1327, 0.7212, -0.436], ["O", 0.3673, 0.2212, -0.436], ["O", 0.6327, 0.7788, 0.436], ["O", 0.8673, 0.2788, 0.436], ["O", 0.55, 0.3958, 1.235], ["O", 0.95, 0.8958, 1.235], ["O", 0.1969, 0.3776, 1.426], ["O", 0.3031, 0.8776, 1.426], ["O", 0.1474, 0.1008, 1.578], ["O", 0.3526, 0.6008, 1.578], ["O", 0.1165, 0.9301, 3.421], ["O", 0.3835, 0.4301, 3.421]], "relaxed_in": "r²SCAN+U+rVV10 (U = 1.4 eV on Ti)"}, "bulk_crystal": {"cell": {"a": 9.211, "b": 7.218, "c": 9.914, "beta": 100.44}, "sites": [["N", "4e", 0.0058, 0.2158, 0.1212], ["N", "4e", 0.3507, 0.5959, 0.0733], ["H", "4e", 0.0382, 0.5824, 0.3706], ["H", "4e", 0.0699, 0.2549, 0.2144], ["H", "4e", 0.0687, 0.2074, 0.0453], ["H", "4e", 0.0732, 0.5098, 0.9028], ["H", "4e", 0.1482, 0.6325, 0.1358], ["H", "4e", 0.1901, 0.6671, 0.8381], ["H", "4e", 0.2232, 0.6667, 0.5748], ["H", "4e", 0.3387, 0.044, 0.5621], ["H", "4e", 0.3998, 0.6369, -0.0065], ["Ti", "4e", 0.4891, 0.137, 0.2323], ["C", "4e", 0.118, 0.6503, 0.9133], ["C", "4e", 0.2059, 0.6852, 0.0565], ["P", "4e", 0.289, 0.1319, 0.9135], ["O", "4e", 0.1201, 0.1251, 0.8731], ["O", "4e", 0.328, 0.1511, 0.0708], ["O", "4e", 0.3442, 0.1943, 0.3489], ["O", "4e", 0.3582, 0.5463, 0.3686], ["O", "4e", 0.4501, 0.6324, 0.7709]], "relaxed_in": "r²SCAN+U+rVV10 (U = 1.4 eV on Ti)", "starting_structure": "a measured one from the Crystallography Open Database"}}, "values": {"exfoliation_energy_meV_per_Å2": null, "exfoliation_energy_without_relaxing_the_layer_meV_per_Å2": 97.3, "layer_band_gap_eV": null, "layer_spacing_in_the_crystal_Å": 9.06, "shortest_contact_between_layers_Å": 1.78}, "ground_state": {"method": "r²SCAN+U+rVV10", "program": "dft", "energy_above_hull_meV_per_atom": 38, "magnetic_order": "none"}, "notes_on_the_results": {"notes": ["As the free layer relaxes it breaks or forms bonds (H–O goes from 1.68 to 1.02 Å), so it's no longer the crystal's layer. So the relaxed layer's figures are unreliable, and none is given as a value. Its structure is given as its runs left it.", "The layer changes its shape when it's freed, with atoms moving by up to 0.6 Å.", "The layer's gap comes out indirect, with its valence top at Γ and its conduction bottom at a point 0.3 of the way from Γ to Y, but by under 0.1 eV, too little for the method to settle.", "In HSE06, by the DFT code, at the same positions and without spin–orbit coupling, the layer's gap is 4.92 eV, direct or nearly so. The crystal's gap in HSE06 is 4.92 eV."]}, "run_times": {"this_property": ["r²SCAN+U+rVV10 single point, 10 runs (80 atoms): from 21 s to 45 s (both of those: 36 k-points) on 16 vCPUs (Intel Xeon), summing to 5.8 min.", "r²SCAN+U+rVV10 relaxation in a fixed cell, 6 runs (80 atoms): from 37 s (12 k-points, cell with vacuum, 10 steps) to 2.5 min (12 k-points, cell with vacuum, 15 steps) on 16 vCPUs, summing to 8.2 min.", "r²SCAN+U+rVV10 single point with band energies, 3 runs (80 atoms, 12 k-points, cell with vacuum): from 46 s (bands at 39 k-points) to 97 s (bands at 20 k-points) on 16 vCPUs, summing to 3.1 min.", "HSE06 single point with band energies (80 atoms, 4 k-points, bands at 2 k-points, cell with vacuum): 98 s on 32 vCPUs (Intel Xeon).", "HSE06 single point (80 atoms, 12 k-points): 32 s on 32 vCPUs (Intel Xeon).", "Together these used 5.7 vCPU-hours."]}}